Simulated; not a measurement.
{"formula": "Ru2AsP3", "space_group": "Pm", "property": "orbital make-up of the electronic states", "method": {"name": "r²SCAN, with Löwdin's projections of the states", "program": "our DFT code", "known_error": "In our tests on 61 crystals, our DFT code and VASP agreed within 0.05 eV on a centre and 1 point on a share nine times in ten, but another choice of orbitals often changes a share by 10 to 60% of itself, and typically moves a centre by 0.1 eV, or by 0.3 for an early metal's d and 0.7 for a metal's p."}, "notes": ["Our DFT code projects the states on free atoms' orbitals, made orthogonal by Löwdin's method, and our own script averages over energy, so counts and shares are approximate.", "A shell's centre is the mean energy of the middle 80% of its filled states, over all its element's atoms, and its marks are the means around their 10% and 90% points. Its count includes its share of the bonds, so a formally empty shell has one too.", "Energies are from the valence-band top, and states are counted down to −12 eV, or −17 for As 4s, As 4p and P 3p. A shell may have gaps between its marks, so its centre is a mean and needn't be a level. Weight in a distant band can pull a mark far out, and the centre too.", "The shares of the highest filled and the lowest empty state are means over any states that are degenerate with them. Those within 0.3 eV can differ, since a flatter band nearby can outweigh that state.", "The rest of the states lies in shells that aren't named, such as most elements' outer s, or in no orbital, as between the atoms. Most metals' empty p shells aren't projected on, so their neighbours' counts and shares take in part of that weight."], "caution": "The crystal's structure or ground state is in some doubt; see the notes after the results.", "structure": {"cell": {"a": 5.197, "b": 2.923, "c": 5.98, "beta": 90.81}, "sites": [["Ru", "1a", 0, 0, 0], ["Ru", "1b", 0.4843, 0.5, 0.5135], ["As", "1a", 0.8341, 0, 0.3807], ["P", "1a", 0.1681, 0, 0.6423], ["P", "1b", 0.332, 0.5, 0.134], ["P", "1b", 0.6586, 0.5, 0.882]], "relaxed_in": "r²SCAN", "starting_structure": "a calculated one from the Open Quantum Materials Database"}, "values": {"filled_shells": {"Ru 4d": {"electrons_per_atom": 7.3, "centre_eV": -2.72, "lower_mark_eV": -6.0, "upper_mark_eV": -0.9}, "As 4s": {"electrons_per_atom": 1.6, "centre_eV": -11.03, "lower_mark_eV": -13.5, "upper_mark_eV": -5.2}, "As 4p": {"electrons_per_atom": 3.3, "centre_eV": -3.67, "lower_mark_eV": -8.1, "upper_mark_eV": -0.9}, "P 3p": {"electrons_per_atom": 3.3, "centre_eV": -3.81, "lower_mark_eV": -7.8, "upper_mark_eV": -1.0}}, "shares_within_0.3_eV_of_the_valence_band_top_percent": {"Ru 4d": 36, "P 3p": 34, "As 4p": 24, "the rest": 6}, "shares_within_0.3_eV_of_the_conduction_band_bottom_percent": {"Ru 4d": 56, "P 3p": 32, "As 4p": 9, "the rest": 3}, "shares_of_the_highest_filled_state_percent": {"P 3p": 50, "As 4p": 31, "Ru 4d": 13, "the rest": 6}, "shares_of_the_lowest_empty_state_percent": {"Ru 4d": 58, "P 3p": 32, "As 4p": 8, "the rest": 2}}, "ground_state": {"method": "r²SCAN", "program": "our DFT code", "energy_above_hull_meV_per_atom": 14, "magnetic_order": "none"}, "notes_on_the_results": {"notes": ["The remaining notes are on the crystal's structure and ground state.", "In r²SCAN, a gap as narrow as this crystal's is often half the real one, or less."]}, "run_times": {"this_property": ["Our DFT code, r²SCAN single point with density of states (6 atoms, 300 k-points, 2,090-point k-mesh for the density of states): 21 s on 16 vCPUs (AMD EPYC)."]}}